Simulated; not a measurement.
{"formula": "Co3Ru", "space_group": "I4/mmm", "property": "plasma frequency and Fermi velocity", "method": {"name": "r²SCAN", "program": "The DFT code and BoltzTraP2 26.3.1", "known_error": "In our tests on 28 metals, its plasma frequencies missed the measured ones by 13% in the median and were mostly too high, most of all in the magnets Fe and FeSn, at 1.7 and 2.6 times the measured."}, "notes": ["BoltzTraP2 interpolated the bands from 905 irreducible k-points. The sums over the Fermi surface are at 300 K, without spin–orbit coupling. The plasma frequency is Drude's, unscreened. All electrons are taken to have one mean free path λ, which isn't calculated. Correlations that make electrons heavier are left out.", "These are the figures of the magnetic order that is given, and can change much with that order.", "The remaining notes are on the crystal's structure and ground state.", "r²SCAN puts the magnetic metals Cr, Fe and Co too low in energy beside many of their compounds, so one that has been made can seem unstable, most of all where that element is among its competing phases.", "r²SCAN can give a metal moments that are too large, or that the real one lacks, and can choose the wrong order."], "caution": "The crystal's structure or ground state is in some doubt; see the notes after the results.", "structure": {"cell": {"a": 3.637, "c": 7.188}, "sites": [["Co", "2a", 0, 0, 0], ["Co", "4d", 0, 0.5, 0.25], ["Ru", "2b", 0, 0, 0.5]], "relaxed_in": "r²SCAN", "starting_structure": "a calculated one from the Open Quantum Materials Database"}, "values": {"plasma_frequency_eV": 5.08, "rms_fermi_velocity_1e5_m_per_s": 3.93, "resistivity_times_mean_free_path_1e-16_ohm_m2": 8.04, "lowest_plasma_frequency_eV": 4.56, "highest_plasma_frequency_eV": 5.31, "resistivity_times_mean_free_path_along_best_axis_1e-16_ohm_m2": 7.33, "resistivity_times_mean_free_path_along_worst_axis_1e-16_ohm_m2": 9.97, "spin_polarisation_of_current_percent": -40}, "ground_state": {"method": "r²SCAN", "program": "dft", "energy_above_hull_meV_per_atom": 139, "magnetic_order": "ferromagnetic"}, "notes_on_the_results": {"notes": ["The plasma frequency is 5.31 eV in the ab plane and 4.56 along c, with a root mean square of 5.08.", "The resistivity times λ is 7.33 × 10⁻¹⁶ Ω m² in the ab plane and 9.97 along c, with a harmonic mean of 8.04.", "The mean plasma frequency is 2.79 eV for the majority spin and 4.24 eV for the minority spin, which add in squares. In these sums the two spins have 0.26 and 0.49 states per eV and atom, with root-mean-square velocities of 3.66 and 4.07 × 10⁵ m/s. With one relaxation time, the current's spin polarisation is 40%, in favour of the minority spin.", "The remaining notes are on the crystal's structure and ground state.", "Learned potentials relaxed some other structures of this formula and put them higher, and DFT didn't calculate them, so one may still be lower.", "The ground state leaves out spin–orbit coupling, which is strong on Ru, and can change or remove the moments, and with them the order and any gap."]}, "run_times": {"this_property": ["r²SCAN single point with band energies, 6 runs (4 atoms, 4,500 k-points, spin-polarised): from 12 s (bands at 153 k-points) to 17 s (bands at 452 k-points) on 16 vCPUs (AMD EPYC), summing to 89 s.", "BoltzTraP2, band interpolation and Boltzmann transport, 3 runs (4 atoms, 14 bands): from 25 s (153 irreducible k-points) to 25 s (905 irreducible k-points) on 4 vCPUs (AMD EPYC), summing to 75 s.", "Together these used 29 vCPU-minutes."]}}